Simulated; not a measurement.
{"formula": "Ba2VO4", "space_group": "P2_1/c", "property": "magnetic ground state among collinear orders", "method": {"name": "r²SCAN+U (U = 1 eV on V)", "program": "dft", "known_error": "On oxides and halides with a U in our tests, it told rightly whether a magnet has a net moment or is an antiferromagnet in 158 of 184, missed measured ordered moments by 0.3 μB on average, and gave an order to 10 of 11 that really have none. Its competing phases and elements may have used one too. Put on one zero, their energies agreed within 0.13 meV per atom in nine of ten, but about one magnetic run in fifty ended in another state."}, "notes": ["The moments are spins alone, and a site's is that within a sphere whose radius is about 0.4 of its atom's shortest bond.", "A U can give moments to a compound with one d electron that really has none, as it does the metal SrVO₃, and VO₂, whose ions really pair."], "caution": "Some of these results are doubtful; see the notes after them.", "values": {"magnetic_order": "antiferromagnetic", "kind_of_order_is_decided_in_this_method": false, "net_moment_μB_per_formula_unit": 0.0, "site_moments_μB": {"V": [0.69, -0.69]}, "list_of_orders_from_another_structure_or_filling": [{"order": "spins opposed in all of the V–V pairs at 4.78 Å, half at 5.25 Å and none at 5.98 Å", "energy_meV_per_magnetic_atom": -0.5}, {"order": "spins opposed in all of the V–V pairs at 4.78 Å, all at 5.25 Å and none at 5.98 Å", "energy_meV_per_magnetic_atom": 0.0}, {"order": "the ground state's order (spins opposed in all of the V–V pairs at 4.78 Å, none at 5.25 Å and none at 5.98 Å)", "energy_meV_per_magnetic_atom": 0.0}, {"order": "parallel spins", "energy_meV_per_magnetic_atom": 0}]}, "structure": {"cell": {"a": 6.129, "b": 7.69, "c": 11.643, "beta": 117.85}, "sites": [["Ba", "4e", 0.0266, 0.0043, 0.3029], ["Ba", "4e", 0.3154, 0.6564, 0.575], ["V", "4e", 0.3401, 0.2193, 0.5816], ["O", "4e", 0.1421, 0.178, 0.1353], ["O", "4e", 0.2467, 0.1739, 0.9268], ["O", "4e", 0.2905, 0.5078, 0.0825], ["O", "4e", 0.3358, 0.7407, 0.3316]], "relaxed_in": "r²SCAN+U (U = 1 eV on V)", "starting_structure": "a guess, made by putting other elements into another crystal's structure, and relaxing or resizing it with learned potentials"}, "ground_state": {"method": "r²SCAN+U", "program": "dft", "energy_above_hull_meV_per_atom": 0}, "notes_on_the_results": {"notes": ["By their coarse meshes of k-points, the list's energies can be several meV off.", "The runs in the list of orders had another structure, spin state or filling of the orbitals than the ground state, so their energies don't measure the coupling of its spins.", "The lowest orders that were compared lie within 1 meV per magnetic atom of each other, so in this method the crystal would order only below about 10 K, if at all, unless other pairs of spins couple more strongly.", "The crystal's relaxation began in space group Pna2_1 with 28 atoms in the primitive cell, and didn't keep that symmetry.", "The lowest calculated mixture of competing phases rests on the fitted energy of V, with which that metal's compounds are usually off by 0.1 eV for each of its atoms, and seldom by over 0.3. Alloys and other metal-rich compounds of V are left out in r²SCAN+U, and one of them might lower the mixture.", "The magnetic order is undecided, since the lowest states are too close to rank with confidence. One of them has a net moment of 1.0 μB per formula unit, and the values are for another. Spins are opposed in all of the V–V pairs at 4.72 Å and in all at 5.00 Å. The spins form alternating (1 0 −1) layers, 3.1 Å apart.", "This is the lowest state found from 11 collinear starts. The list's distances and energies, per V, are from rougher runs with fewer k-points, on the structure to which parallel spins first relaxed. With the two compared states relaxed and with the full k-points, this state lies 0.2 meV per V below parallel spins. The order that is lowest in the list was relaxed too, and ended clearly higher. The gap depends on the order: in r²SCAN+U and on the same k-points, another state, with a net moment of 1.0 μB per formula unit, has a gap that is 0.13 eV narrower. The list leaves out further states, from +0.1 up.", "Parallel spins gain 40 meV per V by a distortion that changes the crystal's symmetry, to which an opposed order led, and the comparison allows for that.", "The electrons with a U may settle in several states, and this is the lowest that a search found in this cell."]}}